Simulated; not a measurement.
{"formula": "YNiC2", "space_group": "Amm2", "property": "sound speeds, the Debye temperature, and rough estimates of the thermal conductivity", "method": {"name": "Christoffel's equation for sound, starting from the crystal as relaxed in revTPSS", "program": "VASP 6.6.1", "run_in": "revTPSS", "by_quantity": ["Debye temperature, longitudinal speed of sound, transverse speed of sound: revTPSS, from the elastic constants"], "in_general": "The elastic constants, from strained cells in the ground state's own method, give the speeds and the Debye temperature. Cahill's model gives the conductivity of a glass, and Slack's formula a rough one for the crystal, with no scattering calculated and the anharmonicity guessed from Poisson's ratio. In our test on 51 measured crystals, with r²SCAN's elastic constants, Slack's was typically off by a factor of 2.6, either way. The ground state's own program gives the stresses. Our own scripts fit the elastic constants to them, and apply the published formulas."}, "values": {"longitudinal_sound_speed_of_a_polycrystal_in_km/s": 7.17, "shear_sound_speed_of_a_polycrystal_in_km/s": 4.2, "Debye_mean_of_the_sound_speeds_in_km/s": 4.62, "highest_sound_speed_in_any_direction_in_km/s": 8.29, "lowest_sound_speed_in_any_direction_in_km/s": 3.87, "acoustic_impedance_of_a_polycrystal_in_MRayl": 42.6, "Debye_temperature_from_the_elastic_constants_in_K": 601, "least_lattice_thermal_conductivity_at_300_K_by_Cahill's_model_in_W/(m_K)": 1.31, "lattice_thermal_conductivity_at_300_K_by_Slack's_formula_in_W/(m_K)": null}, "structure": {"cell": {"a": 3.565, "b": 4.492, "c": 5.988}, "sites": [["Y", "2a", 0, 0, 0], ["Ni", "2b", 0.5, 0, 0.39], ["C", "4e", 0.5, 0.1531, 0.6989]], "relaxed_in": "revTPSS", "starting_structure": "a calculated one from the Materials Project"}, "notes_on_the_results": {"notes": ["Sound, from the elastic constants by VASP's revTPSS: in a polycrystal 7.17 km/s lengthwise and 4.20 in shear, from a bulk modulus of 166 GPa, a shear modulus of 105 GPa and a density of 5.94 g/cm³. Its acoustic impedance is 42.6 MRayl.", "The three waves' speeds in km/s are 6.02, 4.07 and 3.92 along a; 8.16, 4.85 and 3.92 along b; 7.47, 4.85 and 4.07 along c. Over all directions they range from 3.87 to 8.29.", "Debye temperature: 601 K, from a mean speed of 4.62 km/s, which is over the single crystal's directions and weights the slowest waves most.", "Cahill's model gives 1.31 W/(m K) at 300 K for the conductivity that its lattice would have as a glass, which is roughly the least that it could have.", "In revTPSS it is a metal, whose electrons carry and scatter heat, so Slack's estimate is left out."]}, "run_times": {"this_calculation": ["The learned potential PET-OMat, finite-difference Hessian to precondition DFT's relaxation, 6 runs (4 atoms): 12 to 14 s each on 4 vCPUs (AMD EPYC), summing to 75 s.", "VASP, revTPSS relaxation in a fixed cell for the elastic constants, 6 runs (4 atoms, 8,400 k-points): from 22 min (3 steps) to 57 min (4 steps) on 32 vCPUs (AMD EPYC), summing to 3.4 h.", "Together these used 109 vCPU-hours."]}}